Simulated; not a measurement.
{"formula": "ScMg4", "space_group": "I4/mmm", "property": "plasma frequency and Fermi velocity", "method": {"name": "r²SCAN", "program": "The DFT code and BoltzTraP2 26.3.1", "known_error": "In our tests on 28 metals, its plasma frequencies missed the measured ones by 13% in the median and were mostly too high, most of all in the magnets Fe and FeSn, at 1.7 and 2.6 times the measured."}, "notes": ["BoltzTraP2 interpolated the bands from 1530 irreducible k-points. The sums over the Fermi surface are at 300 K, without spin–orbit coupling. The plasma frequency is Drude's, unscreened. All electrons are taken to have one mean free path λ, which isn't calculated. Correlations that make electrons heavier are left out.", "These are the figures of the magnetic order that is given, and can change much with that order."], "caution": "The crystal's structure or ground state is in some doubt; see the notes after the results.", "structure": {"cell": {"a": 3.336, "c": 20.556}, "sites": [["Sc", "2a", 0, 0, 0], ["Mg", "4e", 0, 0, 0.201], ["Mg", "4e", 0, 0, 0.3964]], "relaxed_in": "r²SCAN", "starting_structure": "a calculated one from the Alexandria database"}, "values": {"plasma_frequency_eV": 4.83, "rms_fermi_velocity_1e5_m_per_s": 6.44, "resistivity_times_mean_free_path_1e-16_ohm_m2": 14.5, "lowest_plasma_frequency_eV": 4.45, "highest_plasma_frequency_eV": 5.01, "resistivity_times_mean_free_path_along_best_axis_1e-16_ohm_m2": 13.3, "resistivity_times_mean_free_path_along_worst_axis_1e-16_ohm_m2": 17.8}, "ground_state": {"method": "r²SCAN", "program": "dft", "energy_above_hull_meV_per_atom": 4, "magnetic_order": "antiferromagnetic"}, "notes_on_the_results": {"notes": ["The plasma frequency is 5.01 eV in the ab plane and 4.45 along c, with a root mean square of 4.83. On their own k-mesh, these sums have 0.49 states per eV and atom at the Fermi level.", "The resistivity times λ is 13.3 × 10⁻¹⁶ Ω m² in the ab plane and 17.8 along c, with a harmonic mean of 14.5.", "The remaining notes are on the crystal's structure and ground state.", "Learned potentials relaxed some other structures of this formula and put them higher, and DFT didn't calculate them, so one may still be lower.", "DFT often gives a metal weak moments that the real one lacks, so this one's may not be real."]}, "run_times": {"this_property": ["r²SCAN single point with band energies, 10 runs (10 atoms, 512 k-points, spin-polarised): from 11 s (bands at 56 k-points) to 36 s (bands at 765 k-points) on 16 vCPUs (AMD EPYC), summing to 4.0 min.", "BoltzTraP2, band interpolation and Boltzmann transport, 5 runs (10 atoms, 16 bands): from 9 s (56 irreducible k-points) to 34 s (1,530 irreducible k-points) on 4 vCPUs (Intel Xeon), summing to 92 s.", "Together these used 71 vCPU-minutes."]}}